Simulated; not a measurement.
{"formula": "Ca3ZrSi2O9", "space_group": "P2_1/c", "property": "orbital make-up of the electronic states", "method": {"name": "r²SCAN, with Löwdin's projections of the states", "program": "our DFT code", "known_error": "In our tests on 61 crystals, our DFT code and VASP agreed within 0.05 eV on a centre and 1 point on a share nine times in ten, but another choice of orbitals often changes a share by 10 to 60% of itself, and typically moves a centre by 0.1 eV, or by 0.3 for an early metal's d and 0.7 for a metal's p."}, "notes": ["Our DFT code projects the states on free atoms' orbitals, made orthogonal by Löwdin's method, and our own script averages over energy, so counts and shares are approximate.", "A shell's centre is the mean energy of the middle 80% of its filled states, over all its element's atoms, and its marks are the means around their 10% and 90% points. Its count includes its share of the bonds, so a formally empty shell has one too.", "What a shell has below the lowest energy that is counted, as in the 2s bands of N, O and F, is left out, so its count can be short.", "Energies are from the valence-band top, and states are counted down to −12 eV. A shell may have gaps between its marks, so its centre is a mean and needn't be a level. Weight in a distant band can pull a mark far out, and the centre too.", "The shares of the highest filled and the lowest empty state are means over any states that are degenerate with them. Those within 0.3 eV can differ, since a flatter band nearby can outweigh that state.", "The rest of the states lies in shells that aren't named, such as most elements' outer s, or in no orbital, as between the atoms. Most metals' empty p shells aren't projected on, so their neighbours' counts and shares take in part of that weight.", "The empty d shell of Ca is projected on for the shares, and not for the counts.", "The d shell of Ca is wide enough to take in part of the neighbours' states, so its weight in the filled states can be too high.", "The remaining notes are on the crystal's structure and ground state.", "The gap in r²SCAN is typically 20 to 30% too narrow, by our tests."], "values": {"filled_shells": {"Zr 4d": {"electrons_per_atom": 1.8, "centre_eV": -2.69, "lower_mark_eV": -4.5, "upper_mark_eV": -1.2}, "Si 3p": {"electrons_per_atom": 0.9, "centre_eV": -3.76, "lower_mark_eV": -5.9, "upper_mark_eV": -1.8}, "O 2p": {"electrons_per_atom": 5.2, "centre_eV": -2.0, "lower_mark_eV": -4.6, "upper_mark_eV": -0.4}}, "shares_within_0.3_eV_of_the_valence_band_top_percent": {"O 2p": 95, "Ca 3d": 2, "the rest": 2}, "shares_within_0.3_eV_of_the_conduction_band_bottom_percent": {"Zr 4d": 76, "O 2p": 12, "Ca 3d": 5, "Si 3p": 1, "the rest": 6}, "shares_of_the_highest_filled_state_percent": {"O 2p": 97, "Ca 3d": 1, "the rest": 1}, "shares_of_the_lowest_empty_state_percent": {"Zr 4d": 53, "O 2p": 12, "Ca 3d": 4, "the rest": 31}}, "structure": {"cell": {"a": 7.374, "b": 10.181, "c": 10.425, "beta": 91.09}, "sites": [["Ca", "4e", 0.1183, 0.1721, 0.0883], ["Ca", "4e", 0.3646, 0.0788, 0.3871], ["Ca", "4e", 0.3732, 0.6955, 0.4003], ["Zr", "4e", 0.1228, 0.5643, 0.1149], ["Si", "4e", 0.1674, 0.6234, 0.6833], ["Si", "4e", 0.4017, 0.1352, 0.809], ["O", "4e", 0.0856, 0.0047, 0.2532], ["O", "4e", 0.095, 0.111, 0.511], ["O", "4e", 0.1063, 0.7363, 0.2436], ["O", "4e", 0.1418, 0.6191, 0.5308], ["O", "4e", 0.3061, 0.5002, 0.2631], ["O", "4e", 0.3425, 0.6083, 0.0154], ["O", "4e", 0.3557, 0.235, 0.2246], ["O", "4e", 0.3792, 0.1679, 0.9585], ["O", "4e", 0.3834, 0.6063, 0.7265]], "relaxed_in": "r²SCAN", "starting_structure": "a measured one from the Crystallography Open Database"}, "ground_state": {"method": "r²SCAN", "program": "our DFT code", "energy_above_hull_meV_per_atom": 0, "magnetic_order": "none"}, "run_times": {"this_property": ["Our DFT code, r²SCAN single point with density of states, 2 runs (60 atoms, 36 k-points, 288-point k-mesh for the density of states): 4.4 to 4.5 min each on 16 vCPUs (AMD EPYC).", "Of these, the runs added for the analysis of the shells (methods run: r²SCAN) used 71 vCPU-minutes.", "Of these, the runs added for the analysis of the band edges (methods run: r²SCAN) used 72 vCPU-minutes.", "A calculation may also rest on runs that weren't added for it."]}}